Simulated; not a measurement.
{"material": "amorphous SiO₂/largely crystalline HfO₂ with an oxide layer of 75% Nb and 25% Th", "family": "dipole layers between amorphous silica and largely crystalline hafnia", "design": {"dopant": "Nb", "codopant": "Th", "share": 25}, "added_cations_1e14_per_cm2": {"Nb": 5.44, "Th": 1.81}, "method": "Learned potentials made this structure. NEP89 quenched the two films, and PET-MAD relaxed them, and then, with every mass set to 25 u, melted the middle of the stack at 5000 K, held it at 3200 K for 4.5 ps, cooled it to 1400 K in 9 ps and then to 100 K, and relaxed it. r²SCAN at 500 eV (PAW, Γ point, dipole correction) then relaxed it for up to 12 steps, towards 0.12 eV/Å. Atoms tagged 0 stayed where the potentials put them, and those tagged 2 moved as one body. The undoped stacks' and crystalline oxides' values were calculated beforehand in the DFT code, with the same PAW files. A threshold shift is the vacuum step of a blank, which is the same stack with a layer of HfO₂, less this stack's.", "check_against_measurements": "This method missed its check: for six elements, differences between mean shifts were 0.32 V off, where 0.25 was allowed and predicting no change gives 0.44. That supports a large change's direction, and not its size. The other quantities are unchecked. No measured shift was compared for Nb. No measured shift was compared for Th.", "limits": "There is no silicon channel, gate metal or fixed charge, and the layer was put at the interface by hand. The potentials have no explicit long-range electrostatics. PET-MAD's energies favour large dipoles more than r²SCAN's do, so it probably exaggerates differences between layers. The slab's free faces can set its gap. The melt's height is fixed by an assumed volume for each oxide, which the added thickness mostly repeats.", "note": "This is one small glass. Its step scatters from glass to glass by 0.6 to 1.2 V, depending on the layer, so only the mean of many is a prediction. A state's shares are as the DFT code divides it among the atoms, and another division would give other shares.", "zero_of_the_shifts": "The blank only adds HfO₂ to HfO₂, which should shift nothing, yet its vacuum step lies 0.26 ± 0.05 V from that of the stack with no layer, for an unknown cause. So the zero of these shifts is unsure by about that much, and those from the blank were mostly more negative than the measured ones. This layer's mean shift is negative from the blank and positive from the stack with no layer, so the calculation doesn't show which way it moves a threshold.", "threshold_shift_of_all_cells_V": {"mean": -0.131, "standard_error": 0.058, "cells": 126, "mean_from_the_stack_with_no_layer": 0.15}, "r2SCAN": {"vacuum_step_hafnia_less_silica_eV": -2.093, "slab_gap_eV": 3.103, "highest_filled_state_shares": {"Si": 0.01, "O": 0.94, "Hf": 0.03, "Nb": 0.01, "Th": 0.01}, "lowest_empty_state_shares": {"Si": 0.0, "O": 0.3, "Hf": 0.07, "Nb": 0.62, "Th": 0.01}, "threshold_shift_V": 1.242, "largest_force_left_eV_per_angstrom": 0.079, "dopants": {"Nb": {"effective_coordination_number": 5.1, "oxygen_bond_angstrom": 1.95, "share_of_its_oxygens_on_Si": 0.29, "share_of_its_oxygens_on_Hf": 0.65}, "Th": {"effective_coordination_number": 5.82, "oxygen_bond_angstrom": 2.342, "share_of_its_oxygens_on_Si": 0.18, "share_of_its_oxygens_on_Hf": 0.82}}, "Si_O_Si_bridges": 39, "oxygens_on_one_Si": 18, "O_O_bonds": 0}, "structure_from_the_learned_potentials": {"cell_angstrom": [10.5, 10.5, 30.0], "elements": "Si O Si O O O O O O Si O O O O Si Si O Si O Si O O O O Si O Si Si O O Si O O Si Si Si O O O Si O Si O O O Si Si Si Si O O O O O O O O O O O Si Si O O Si O O Si O O O O O O O Hf Hf O O Hf O O O Hf O O Hf O Hf O O Hf O Hf O O Hf Hf O O Hf O O Hf O O O O Hf Hf Hf O O O O O Hf O Hf O O O O O O O O Hf Hf O O O Hf Hf Hf O O O O O O Hf Hf O O O O O O Nb O Nb Nb O Th O O O Th O O Nb O O O O Nb O O Nb O", "tags": "000101000011010100011110011110011111011001010010000110010001110111100011112121111121212121212111112212112121222211122122222112111221221212221222111111111111111111111111111", "positions_angstrom": [[9.522, 5.212, 6.563], [1.116, 10.161, 7.774], [8.882, 2.516, 6.556], [8.732, 9.338, 17.461], [2.77, 6.05, 5.73], [8.224, 10.242, 13.325], [8.828, 3.955, 5.779], [6.67, 3.954, 9.129], [2.35, 8.626, 5.848], [1.227, 9.735, 6.184], [1.05, 4.239, 17.472], [8.439, 6.129, 12.165], [7.623, 1.512, 6.289], [4.127, 8.392, 10.128], [9.323, 7.994, 6.503], [3.408, 4.505, 9.351], [2.025, 3.406, 5.468], [4.542, 7.228, 9.014], [2.175, 1.933, 7.519], [2.745, 9.266, 10.369], [8.649, 0.986, 10.959], [0.185, 1.181, 9.39], [2.378, 9.718, 11.891], [5.944, 7.46, 8.195], [6.15, 8.318, 6.815], [0.644, 5.688, 15.454], [8.418, 4.786, 19.972], [10.473, 8.048, 9.513], [2.804, 0.247, 9.596], [8.635, 5.38, 7.931], [1.447, 2.0, 6.062], [3.735, 1.436, 11.912], [6.098, 2.181, 11.014], [4.605, 4.385, 15.866], [9.026, 0.98, 12.574], [1.726, 4.388, 12.122], [1.71, 0.561, 5.341], [4.205, 3.122, 9.515], [2.095, 7.618, 15.058], [3.375, 7.465, 6.299], [9.518, 6.581, 5.72], [5.31, 1.305, 12.114], [7.717, 8.217, 6.395], [4.418, 5.754, 9.621], [3.365, 7.484, 7.924], [2.111, 4.739, 6.444], [9.568, 5.517, 11.212], [8.258, 4.146, 8.906], [6.875, 0.624, 7.455], [3.033, 4.495, 7.74], [9.944, 7.774, 8.009], [5.706, 1.762, 13.616], [0.127, 0.78, 12.802], [5.924, 9.937, 6.907], [8.842, 2.826, 8.154], [9.63, 9.308, 10.06], [4.935, 7.755, 5.844], [0.576, 4.932, 6.943], [10.242, 9.147, 5.814], [1.54, 8.348, 9.78], [9.244, 0.306, 9.587], [5.747, 2.688, 9.526], [5.98, 1.523, 8.448], [10.177, 6.692, 10.313], [2.105, 5.981, 14.764], [8.954, 4.326, 10.319], [6.633, 1.862, 15.914], [1.67, 0.915, 8.671], [10.326, 1.927, 6.184], [8.086, 10.448, 8.3], [2.314, 4.553, 10.574], [2.323, 5.441, 13.241], [3.328, 6.503, 19.048], [4.968, 8.852, 20.743], [1.506, 4.575, 24.655], [1.794, 10.209, 19.139], [8.511, 6.02, 23.125], [3.242, 1.168, 19.098], [8.635, 3.518, 21.002], [10.46, 7.813, 20.457], [3.473, 9.049, 18.864], [1.419, 1.046, 20.901], [6.754, 2.185, 22.649], [10.216, 2.236, 20.538], [1.499, 2.132, 24.592], [5.02, 3.52, 20.678], [3.255, 3.428, 24.231], [1.509, 6.326, 20.99], [6.756, 3.434, 24.235], [1.236, 3.57, 20.474], [5.009, 9.826, 24.651], [3.153, 2.576, 20.515], [10.253, 7.427, 22.634], [1.51, 5.135, 19.125], [8.488, 0.937, 21.017], [6.658, 9.169, 18.842], [9.807, 4.736, 16.721], [5.056, 10.485, 19.182], [6.759, 10.154, 22.838], [8.512, 9.832, 24.649], [6.75, 2.429, 20.591], [3.259, 4.898, 22.839], [9.651, 1.378, 18.8], [5.056, 5.058, 19.215], [10.256, 10.154, 22.828], [3.871, 2.947, 15.831], [3.254, 2.177, 22.643], [0.501, 7.058, 18.657], [5.009, 0.769, 23.129], [10.259, 8.681, 24.217], [1.507, 0.766, 23.116], [10.248, 2.181, 22.637], [5.222, 4.699, 17.312], [4.68, 0.16, 17.13], [1.814, 8.807, 20.713], [8.507, 2.139, 24.601], [5.009, 6.017, 23.128], [8.471, 6.168, 20.872], [3.26, 8.68, 24.221], [6.769, 7.433, 22.643], [3.263, 7.426, 22.639], [3.261, 10.15, 22.831], [5.003, 4.578, 24.659], [8.851, 6.591, 16.975], [9.607, 4.706, 18.907], [1.508, 7.384, 24.587], [5.067, 1.045, 20.965], [4.75, 1.27, 15.399], [6.704, 7.756, 20.521], [8.519, 7.389, 24.6], [6.758, 4.905, 22.846], [8.433, 2.324, 13.343], [8.507, 0.773, 23.123], [1.508, 6.012, 23.12], [7.184, 7.809, 17.254], [5.002, 2.135, 24.605], [1.492, 9.607, 17.2], [5.014, 7.385, 24.598], [8.508, 4.583, 24.656], [10.258, 4.899, 22.835], [4.987, 6.334, 20.997], [6.764, 8.682, 24.227], [10.254, 3.429, 24.227], [1.51, 9.826, 24.642], [5.763, 10.227, 12.013], [8.492, 8.718, 20.467], [7.006, 4.197, 19.408], [6.6, 6.628, 18.904], [3.244, 4.058, 19.139], [8.532, 10.34, 19.129], [5.099, 9.698, 14.711], [3.395, 7.678, 20.5], [8.215, 6.768, 13.946], [8.365, 5.122, 14.786], [3.653, 8.726, 16.329], [1.822, 2.877, 12.666], [9.778, 7.656, 14.219], [0.175, 4.801, 12.105], [0.006, 8.089, 16.361], [7.412, 8.154, 15.22], [5.897, 4.295, 14.836], [2.102, 0.943, 12.817], [6.846, 1.136, 19.034], [10.387, 9.638, 19.509], [3.466, 5.525, 15.545], [6.629, 7.656, 12.92], [7.472, 3.097, 14.837], [2.823, 0.637, 14.475], [5.304, 7.563, 16.772], [6.536, 9.355, 13.517], [8.851, 3.116, 16.139]]}, "structure_after_r2SCAN": {"cell_angstrom": [10.5, 10.5, 30.0], "elements": "Si O Si O O O O O O Si O O O O Si Si O Si O Si O O O O Si O Si Si O O Si O O Si Si Si O O O Si O Si O O O Si Si Si Si O O O O O O O O O O O Si Si O O Si O O Si O O O O O O O Hf Hf O O Hf O O O Hf O O Hf O Hf O O Hf O Hf O O Hf Hf O O Hf O O Hf O O O O Hf Hf Hf O O O O O Hf O Hf O O O O O O O O Hf Hf O O O Hf Hf Hf O O O O O O Hf Hf O O O O O O Nb O Nb Nb O Th O O O Th O O Nb O O O O Nb O O Nb O", "tags": "000101000011010100011110011110011111011001010010000110010001110111100011112121111121212121212111112212112121222211122122222112111221221212221222111111111111111111111111111", "positions_angstrom": [[9.522, 5.212, 6.563], [1.116, 10.161, 7.774], [8.882, 2.516, 6.556], [8.88, 9.148, 17.17], [2.77, 6.05, 5.73], [8.392, 10.161, 13.253], [8.828, 3.955, 5.779], [6.67, 3.954, 9.129], [2.35, 8.626, 5.848], [1.227, 9.735, 6.184], [1.253, 3.98, 17.146], [8.374, 5.918, 12.022], [7.623, 1.512, 6.289], [4.146, 8.396, 10.118], [9.323, 7.994, 6.503], [3.42, 4.492, 9.322], [2.025, 3.406, 5.468], [4.542, 7.228, 9.014], [2.175, 1.933, 7.519], [2.759, 9.249, 10.356], [8.694, 0.961, 10.93], [0.187, 1.177, 9.37], [2.473, 9.654, 11.904], [5.944, 7.46, 8.195], [6.15, 8.318, 6.815], [0.831, 5.604, 15.255], [8.629, 4.484, 19.671], [10.481, 8.028, 9.513], [2.789, 0.252, 9.623], [8.635, 5.38, 7.931], [1.447, 2.0, 6.062], [3.911, 1.352, 11.98], [6.186, 2.227, 10.991], [4.765, 4.364, 15.543], [9.161, 0.918, 12.504], [1.767, 4.305, 12.01], [1.71, 0.561, 5.341], [4.221, 3.118, 9.529], [2.19, 7.567, 14.732], [3.375, 7.465, 6.299], [9.518, 6.581, 5.72], [5.497, 1.258, 12.057], [7.717, 8.217, 6.395], [4.407, 5.753, 9.622], [3.365, 7.484, 7.924], [2.111, 4.739, 6.444], [9.631, 5.43, 11.157], [8.258, 4.146, 8.906], [6.875, 0.624, 7.455], [3.033, 4.495, 7.74], [9.944, 7.774, 8.009], [5.987, 1.664, 13.554], [0.254, 0.7, 12.749], [5.924, 9.937, 6.907], [8.842, 2.826, 8.154], [9.64, 9.29, 10.054], [4.935, 7.755, 5.844], [0.576, 4.932, 6.943], [10.242, 9.147, 5.814], [1.548, 8.341, 9.778], [9.259, 0.284, 9.555], [5.761, 2.69, 9.518], [5.98, 1.523, 8.448], [10.201, 6.671, 10.324], [2.259, 5.929, 14.528], [9.082, 4.229, 10.253], [6.628, 2.033, 15.921], [1.67, 0.915, 8.671], [10.326, 1.927, 6.184], [8.086, 10.448, 8.3], [2.255, 4.501, 10.455], [2.491, 5.356, 13.036], [3.55, 6.217, 18.755], [5.174, 8.53, 20.488], [1.734, 4.241, 24.36], [2.001, 9.923, 18.864], [8.739, 5.686, 22.83], [3.447, 0.885, 18.846], [8.868, 3.204, 20.678], [10.692, 7.481, 20.149], [3.684, 8.774, 18.592], [1.63, 0.727, 20.63], [6.982, 1.85, 22.354], [10.459, 1.927, 20.252], [1.727, 1.797, 24.298], [5.244, 3.2, 20.381], [3.482, 3.093, 23.936], [1.736, 6.007, 20.692], [6.984, 3.1, 23.941], [1.46, 3.264, 20.145], [5.237, 9.491, 24.357], [3.373, 2.293, 20.229], [10.481, 7.093, 22.339], [1.752, 4.839, 18.79], [8.723, 0.615, 20.733], [6.88, 8.892, 18.646], [9.987, 4.532, 16.452], [5.269, 10.195, 18.919], [6.987, 9.82, 22.544], [8.74, 9.498, 24.355], [6.976, 2.125, 20.296], [3.487, 4.564, 22.545], [9.932, 1.054, 18.534], [5.281, 4.768, 18.925], [10.483, 9.819, 22.533], [3.98, 2.953, 15.449], [3.482, 1.843, 22.349], [0.75, 6.765, 18.356], [5.237, 0.434, 22.835], [10.487, 8.346, 23.923], [1.734, 0.431, 22.822], [10.476, 1.847, 22.343], [5.398, 4.58, 17.002], [4.88, 0.0, 16.908], [2.024, 8.499, 20.436], [8.735, 1.805, 24.306], [5.237, 5.682, 22.833], [8.673, 5.842, 20.598], [3.488, 8.345, 23.927], [6.997, 7.098, 22.348], [3.49, 7.091, 22.344], [3.489, 9.816, 22.536], [5.231, 4.243, 24.365], [9.038, 6.428, 16.715], [9.803, 4.476, 18.596], [1.736, 7.05, 24.292], [5.309, 0.729, 20.687], [4.902, 1.238, 15.274], [6.925, 7.448, 20.258], [8.746, 7.054, 24.305], [6.986, 4.57, 22.551], [8.595, 2.27, 13.237], [8.735, 0.438, 22.828], [1.736, 5.677, 22.826], [7.343, 7.591, 17.029], [5.23, 1.8, 24.31], [1.726, 9.368, 16.92], [5.242, 7.05, 24.303], [8.736, 4.248, 24.362], [10.486, 4.564, 22.541], [5.212, 6.011, 20.707], [6.992, 8.348, 23.933], [10.482, 3.094, 23.932], [1.738, 9.491, 24.347], [5.975, 10.208, 11.831], [8.726, 8.401, 20.2], [7.216, 3.894, 19.113], [6.826, 6.342, 18.634], [3.483, 3.756, 18.833], [8.759, 10.04, 18.884], [5.259, 9.668, 14.484], [3.607, 7.382, 20.203], [8.264, 6.593, 13.78], [8.513, 4.931, 14.649], [3.832, 8.596, 16.001], [1.913, 2.802, 12.548], [9.855, 7.423, 13.915], [0.229, 4.761, 12.104], [0.143, 7.925, 16.062], [7.534, 8.003, 15.005], [6.036, 4.335, 14.5], [2.225, 0.879, 12.795], [7.082, 0.843, 18.753], [10.605, 9.287, 19.178], [3.647, 5.572, 15.323], [6.74, 7.591, 12.707], [7.582, 3.042, 14.675], [2.905, 0.54, 14.46], [5.465, 7.444, 16.579], [6.702, 9.278, 13.311], [9.015, 2.918, 15.937]]}, "run_times": ["melt and quench of 2 cells with the learned potential PET-MAD, 64 runs (171 atoms): 2,318 to 5,538 s each on 4 vCPUs (AMD EPYC, Intel Xeon).", "r²SCAN relaxation, 128 runs (171 atoms): 137 to 704 s each on 16 vCPUs (AMD EPYC, Intel Xeon).", "HSE06 single point, 4 runs (171 atoms): 494 to 1,164 s each on 16 vCPUs (AMD EPYC, Intel Xeon)."]}